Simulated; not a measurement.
{"film": "amorphous In–Si oxide (In:Si = 14:1)", "defect": "an oxygen vacancy", "series": "Oxygen vacancies in amorphous In–Si oxide (In:Si = 14:1), from site to site", "method": "Plane-wave PAW DFT in our DFT code, at the one k-point (¼, ¼, ¼) and at the film's own fixed lattice. r²SCAN found the structures, with the middle of a smooth cutoff at 330 eV in the searches and then at 540 eV. HSE06, DD-PBE0 and HISS are single points at those structures, at 510 eV. DD-PBE0 has 1/ε∞ = 0.252 of exact exchange, by the film's calculated ε∞, and HISS is a double range-separated hybrid. An even number of electrons was relaxed without spin, and then tested for a lower magnetic state in r²SCAN, but in the hybrids only at saddles with a narrow gap. \"HSE06, relaxed\" is no single point, but has each structure converged again in HSE06. At each charge DFT relaxed starting structures about the site, and for a full shell that stayed there a learned potential proposed more. The lowest form at the site was taken, which needn't be the lowest in the cell. Where hops were searched, it then settled, step by step, into any lower minimum that it reaches with its electrons kept, either over less than 0.2 eV or, if that minimum is no hop away, by a way no higher than its lowest hop. Values are for the settled form unless they say otherwise. A vacancy lies at that O site of the perfect film which is left over when all O are matched to those by the least movement, so it can move while trapped electrons stay on some of the same metals. An ionised one often settles at another site, and its main level then includes that move. Annealing, which wasn't done, would let an ionised one find lower sites and the glass close up further about it, and so raise its levels. Where no other start held two electrons, some moved metals or an O by 1 to 3 Å to make room for them, and how fast such a form arises is unknown. A formation energy has the Fermi level at the conduction edge, counts O from ½O₂ and H from ½H₂ at rest, and has Kumagai and Oba's correction for a charge's images. A level (q/q′) is the Fermi level at which those charges tie. Levels are counted from the same method's conduction edge in the perfect cell, with its atoms at rest, so a negative one is in the gap and a positive one in the band. That edge is at Γ, from a 2×2×2 mesh. Electrons that spread over more than a quarter of the atoms are the band's, and give no value. Atoms' shares and charges, lengths and harmonic wavenumbers are r²SCAN's. A free energy adds the ideal gas and three modes for each atom that comes or goes, and no other change in the film's vibrations or edges. To see whether the glass itself had relaxed, each full shell's form was undone, with any missing O put back in the best of up to 25 holes. A form one hop away wasn't, and may include such a gain. It's the end of one of the lowest few hops, and others may end lower. A metal counts as bonded to O and to H within 2.65 and 2.45 Å for In and 2.15 and 1.95 Å for Si. A bond to O is broken or made if it passes that by 0.15 Å on both sides. Coordinates are in Å from the O, the vacant site, the H or the middle of two H.", "film's_making": "The film is modelled by 6 cubic and periodic cells of 152 atoms, with no surface and no hydrogen of their own. They're fully oxidised (In at +3, Si at +4), so no cation dopes them, and they have no carriers. A learned potential cooled each from a melt, at 30 K/ps from 1,900 to 700 K, at no pressure. Its cations began mixed at random, and cells so small can't show whether they would separate. 1 more of this film's cells was dropped for beginning to crystallise. r²SCAN relaxed the cells to zero pressure, though a cube keeps a shear stress, mostly of 1 to 2 GPa, and aged them: it put a vacancy (neutral, and +2) or a proton at each O, or a hydride beside each metal atom, relaxed, undid that and relaxed again, and kept forms that were over 0.04 eV lower with no O–O or metal–metal bond. A wider search can still find lower ones. A sputtered or ALD film isn't made so, and its structure may differ.", "known_errors": "A random sample of defects was repeated, across some tens of amorphous oxides of In or Sn with various other cations. At the same structures, 34 r²SCAN levels differed in VASP by 0.03 eV, and 70 formation energies by 0.05 (root mean squares; 2 and 4% of the gap). From each method's conduction edge, 136 levels lay on average 0.53 eV higher in r²SCAN than in the RPA with G₀W₀'s edge, and 0.38 higher in HSE06 (20 and 14% of G₀W₀'s gap). DD-PBE0's and HISS's differed from the RPA's by 2 and 4% of it (root mean squares), though their gaps are 19 and 23% wider. None of those was a one-electron level, or that of a hydroxyl's own search. The following tests are of the same methods in amorphous In–Ga–Zn oxides, and not in this film. At 34 sites r²SCAN's search was repeated with twice the effort and another seed. Of their 60 forms, 49 kept their energy within 0.05 eV. Seven came out lower, by up to 0.4 eV (about 30% of r²SCAN's gap), and four higher, by up to 0.75. Forms in five compositions were relaxed again in cells eight times as large, in r²SCAN at the lower cutoff and with no new search. Some bare vacancies then gave their electrons to the band, and fell by 0.4 to 1.5 eV (30% of r²SCAN's gap or more), so the small cell can hold forms that a film wouldn't. They were all three neutral ones whose filled level lay within 0.3 eV of the conduction edge, three of 13 from there to 0.7, and seven of nine at +1 within 0.6, but none of 13 deeper forms. With electrons kept at the defect, 39 levels moved by 0.05 eV (root mean square; 4% of that gap), and 81 formation energies by 0.06, but 20 others, in which more than five atoms move over 0.5 Å, by 0.18 (15%). Where the ionised vacancy barely stays at its site, how far it settles depends on the search. ", "lab_check": "Nothing that this method gives for defects in this film has been checked against measurements. Against six measured amorphous oxides with Sn or Mg, HSE06's gaps were on average 31% too narrow, and HISS's and DD-PBE0's 12 and 15% off (root mean squares). What follows is of the same method in oxides of In, Ga and Zn alone. We found no measured thermodynamic level or formation energy of this defect in an amorphous film, so those and their trends with composition are unchecked. In crystalline ZnO, each method makes the vacancy deep, with no stable +1 charge, as is observed. Its filled level's depth there was 32% (1.0 eV) less than its absorption peak's energy in HSE06, which misses our bar of 0.8 eV, and 9 to 11% less in DD-PBE0 and HISS. With no bar set, 53 neutral vacancies' filled levels in amorphous InGaZnO₄ were compared with the mean optical depths of states in two sorts of transistor, which were put down to vacancies only by comparison with DFT. On average HSE06's were 17 and 31% too shallow, DD-PBE0's 36 and 13% too deep, and HISS's within 15%. HSE06's gap of amorphous InGaZnO₄ is 21% under measured ones, and DD-PBE0's and HISS's are 8 to 9% over.", "cell": {"atoms": "In56 Si4 O92", "side_Å": 12.6, "film's_density_g/cm³": 6.66}, "site": "cell 2, site 125 (In4), an O that was chosen at random, apart from its cell's others", "that_O_in_the_perfect_film": {"its_metals_(and_how_many_O_each_has)": "In at 2.14 Å (6 O), In at 2.16 Å (6 O), In at 2.19 Å (6 O), In at 2.32 Å (6 O)", "Bader_charge_e": -1.3, "electron's_potential_energy_over_the_mean_at_O_eV": 0.23, "atoms_within_3.5_Å_xyz": "O 0.00 0.00 0.00; In 0.88 -1.71 0.94; In -0.28 2.09 0.48; In 0.62 0.03 -2.10; In -2.24 -0.51 -0.30; O -1.37 -1.01 -2.09; O -1.23 -2.36 0.76; O -2.34 1.54 0.19; O 0.31 2.34 -1.52; O 2.66 -0.76 0.81; O 2.58 0.69 -1.60; O 0.59 -1.04 3.01; O -0.90 1.98 2.55; O 1.81 2.68 0.89"}, "cell's_gap_eV": {"r²SCAN": 1.2, "HSE06": 2.15, "DD-PBE0": 2.86, "HISS": 3.07, "HSE06, relaxed": 2.23}, "calculated_static_permittivity_in_the_correction": 15.2, "charges": [{"charge": "+2", "starting_structures": "27, of which 10 went to another place or bonding", "film's_change": {"furthest_move": "O by 1.72 Å", "move_over_0.5_Å": "13 O and 5 In", "bonds_broken": "10 In–O", "bonds_made": "11 In–O"}, "atoms_within_3.5_Å_xyz": "O -0.76 -1.02 -1.25; O -0.30 -0.22 1.77; In 0.66 -1.77 0.71; In -0.42 1.93 0.54; In 0.74 0.03 -2.32; O 0.31 1.99 -1.46; O 2.36 -0.66 0.65; O -2.45 1.38 0.00; In -2.78 -0.63 -0.67; O 1.61 2.41 1.03; O 2.66 0.58 -1.67; O -1.30 -2.85 0.80", "formation_energy_eV": {"r²SCAN": 1.34, "HSE06": 1.39, "DD-PBE0": 2.04, "HISS": 2.48, "HSE06, relaxed": 1.45}, "of_which_the_images'_correction_in_r²SCAN_eV": 0.3}, {"charge": "+1", "starting_structures": "1, of which 1 gave electrons to the conduction band", "no_form": "r²SCAN found none here, and the hybrids weren't tried."}, {"charge": "0", "starting_structures": "53, of which 47 gave electrons to the conduction band and 6 went to another place or bonding", "no_form": "r²SCAN found none here, and the hybrids weren't tried."}], "level_(+2/0)_from_the_conduction_edge_eV": "None was found: in r²SCAN no starting structure held further electrons at the defect while that stayed at its site, so there it's a shallow donor.", "notes": ["At charge +2, the film doesn't go back once the defect is undone, but in r²SCAN stays 0.30 eV over where it began."], "note_on_the_runs": "A run of rough relaxations has up to four, with the time of all and the steps of the longest.", "run_times": ["rough r²SCAN relaxations of a search, in our DFT code, 38 runs (151 to 152 atoms): 66 to 2,344 s each on 4 vCPUs (AMD EPYC, Intel Xeon).", "relaxations with a learned potential, and not DFT (151 atoms): 6 s on one shared H100.", "r²SCAN relaxation and single point, in our DFT code, 3 runs (151 to 152 atoms): 272 to 345 s each on 8 vCPUs (Intel Xeon).", "single points in HSE06, DD-PBE0, HISS, with the search for lower states, in our DFT code (151 atoms): 40 s on one H100.", "HSE06 relaxation and single point, in our DFT code (151 atoms): 28 s on one H100.", "the molecule O₂ in each method, in our DFT code (2 atoms): 72 s on one H200.", "r²SCAN force constants by finite differences, in our DFT code (152 atoms): 346 s on 8 vCPUs (Intel Xeon).", "single points in HSE06, DD-PBE0, HISS, with the search for lower states, in our DFT code (152 atoms): 746 s on 16 vCPUs (AMD EPYC).", "HSE06 relaxation and single point, in our DFT code (152 atoms): 635 s on 16 vCPUs (Intel Xeon).", "single points in r²SCAN, HSE06, DD-PBE0, HISS, with the search for lower states, in our DFT code (152 atoms): 1,918 s on 32 vCPUs (AMD EPYC).", "single points in HSE06, with the search for lower states, in our DFT code (152 atoms): 38 s on one H100."]}